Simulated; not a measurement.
{"formula": "Ca6Pt2N", "space_group": "P2_1/c", "property": "plasma frequency and Fermi velocity", "method": {"name": "r²SCAN", "program": "The DFT code and BoltzTraP2 26.3.1", "known_error": "In our tests on 28 metals, its plasma frequencies missed the measured ones by 13% in the median and were mostly too high, most of all in the magnets Fe and FeSn, at 1.7 and 2.6 times the measured."}, "notes": ["BoltzTraP2 interpolated the bands from 344 irreducible k-points. The sums over the Fermi surface are at 300 K, without spin–orbit coupling. The plasma frequency is Drude's, unscreened. All electrons are taken to have one mean free path λ, which isn't calculated. Correlations that make electrons heavier are left out."], "values": {"plasma_frequency_eV": 2.01, "rms_fermi_velocity_1e5_m_per_s": 2.98, "resistivity_times_mean_free_path_1e-16_ohm_m2": 39.1, "lowest_plasma_frequency_eV": 1.75, "highest_plasma_frequency_eV": 2.42, "resistivity_times_mean_free_path_along_best_axis_1e-16_ohm_m2": 29.4, "resistivity_times_mean_free_path_along_worst_axis_1e-16_ohm_m2": 49.7}, "structure": {"cell": {"a": 6.589, "b": 7.535, "c": 11.341, "beta": 124.73}, "sites": [["Ca", "4e", 0.1256, 0.0355, 0.2409], ["Ca", "4e", 0.2073, 0.708, 0.0575], ["Ca", "4e", 0.3611, 0.1537, 0.0572], ["Pt", "4e", 0.285, 0.1056, 0.7479], ["N", "2a", 0, 0, 0]], "relaxed_in": "r²SCAN", "starting_structure": "a calculated one from the Alexandria database"}, "ground_state": {"method": "r²SCAN", "program": "dft", "energy_above_hull_meV_per_atom": 23, "magnetic_order": "none"}, "notes_on_the_results": {"notes": ["The plasma frequency is 2.42 eV at 13° from the normal to the ab plane, 1.79 along b and 1.75 at 13° from a, with a root mean square of 2.01. On their own k-mesh, these sums have 0.45 states per eV and atom at the Fermi level.", "The resistivity times λ is 29.4 × 10⁻¹⁶ Ω m² at 17° from the normal to the ab plane, 44.3 along b and 49.7 at 17° from a, with a harmonic mean of 39.1."]}, "run_times": {"this_property": ["r²SCAN single point with band energies, 5 runs (18 atoms, 96 k-points): from 18 s (bands at 52 k-points) to 40 s (bands at 320 k-points) on 16 vCPUs (AMD EPYC), summing to 2.6 min.", "BoltzTraP2, band interpolation and Boltzmann transport, 3 runs (18 atoms, 7 bands): from 3 s (52 irreducible k-points) to 4 s (344 irreducible k-points) on 4 vCPUs (AMD EPYC), summing to 10 s.", "Together these used 42 vCPU-minutes."]}}